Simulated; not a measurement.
{"formula": "SiO2", "space_group": "R-3", "property": "Seebeck coefficient against doping and temperature", "of": {"carriers": "holes"}, "method": {"name": "Boltzmann equation at a constant relaxation time, on r²SCAN's bands with spin–orbit coupling", "program": "The DFT code and BoltzTraP2 26.3.1", "known_error": "In our only tests with gaps over 1 eV in r²SCAN, on three oxides and TiCoSb, whose gaps reach 2.2 eV, it fell short of all 14 measured coefficients, typically by a third."}, "notes": ["BoltzTraP2 interpolated the bands from 56 k-points that symmetry leaves distinct, and misses further points near the edges by about 1 meV.", "Each mass is that of one parabolic band with as many holes and the same conductivity or Seebeck coefficient.", "The values without an axis are for grains of all orientations side by side.", "While one sign of carrier conducts, the coefficient depends on how the relaxation time changes with energy, and not on its length. The second set of values has scattering in proportion to the density of states, which in doped crystals missed measurements by more, nearly always falling short, and sometimes had the wrong sign.", "Doping only moves the Fermi level in the static crystal's bands, which is crude at 10²¹ per cm³. Phonon drag and polarons are left out, and whether the crystal can be so doped or so heated isn't calculated.", "The remaining notes are on the crystal's structure and ground state.", "The gap in r²SCAN is typically 20 to 30% too narrow, by our tests."], "caution": "Some of these results are doubtful; see the notes after them.", "structure": {"cell": {"a": 12.51, "c": 7.118}, "sites": [["Si", "18f", 0.0186, 0.2512, 0.036], ["O", "18f", 0.022, 0.7268, 0.7597], ["O", "18f", 0.0946, 0.8673, 0.0637]], "relaxed_in": "r²SCAN", "starting_structure": "a calculated one from the Materials Project"}, "values": {"net_doping_per_cm3": [1e+18, 1e+19, 1e+20, 1e+21], "seebeck_coefficient_microvolt_per_K": {"300 K": [756, 558, 360, 159], "600 K": [796, 598, 399, 198], "900 K": [826, 628, 429, 230]}, "seebeck_coefficient_with_scattering_by_density_of_states_microvolt_per_K": {"300 K": [742, 544, 349, 173], "600 K": [804, 606, 407, 208], "900 K": [826, 627, 429, 228]}, "seebeck_coefficient_by_axis_microvolt_per_K": {"a": {"300 K": [747, 549, 350, 150], "600 K": [790, 591, 392, 192], "900 K": [822, 624, 426, 227]}, "c": {"300 K": [787, 588, 390, 186], "600 K": [812, 614, 415, 212], "900 K": [834, 636, 437, 236]}}, "conductivity_over_relaxation_time_1e18_per_ohm_m_s": {"300 K": [0.0033, 0.033, 0.33, 3.0], "600 K": [0.0025, 0.025, 0.25, 2.3], "900 K": [0.0021, 0.021, 0.21, 2.0]}, "conductivity_over_relaxation_time_by_axis_1e18_per_ohm_m_s": {"a": {"300 K": [0.0038, 0.038, 0.37, 3.3], "600 K": [0.0027, 0.027, 0.27, 2.5], "900 K": [0.0022, 0.022, 0.22, 2.0]}, "c": {"300 K": [0.0023, 0.023, 0.23, 2.4], "600 K": [0.0022, 0.021, 0.21, 2.1], "900 K": [0.0019, 0.019, 0.19, 1.8]}}, "fermi_level_below_the_valence_band_top_eV": {"300 K": [-0.17, -0.11, -0.05, 0.02], "600 K": [-0.39, -0.27, -0.15, -0.02], "900 K": [-0.62, -0.44, -0.26, -0.07]}, "conductivity_mass_in_electron_masses": {"300 K": [8.6, 8.6, 8.6, 9.3], "600 K": [11, 11, 11, 12], "900 K": [14, 14, 14, 14]}, "seebeck_mass_in_electron_masses": {"300 K": [7.7, 7.7, 7.6, 6.7], "600 K": [5.2, 5.2, 5.2, 4.7], "900 K": [4.4, 4.4, 4.3, 4.1]}, "highest_power_factor_over_relaxation_time_1e10_W_per_m_K2_s": {"300 K": 7.9, "600 K": 9.2, "900 K": 10}, "doping_at_that_power_factor_per_cm3": {"300 K": 7e+20, "600 K": 1e+21, "900 K": 1e+21}, "seebeck_coefficient_at_that_power_factor_microvolt_per_K": {"300 K": 187, "600 K": 198, "900 K": 230}, "gap_of_these_bands_eV": 6.44}, "ground_state": {"method": "r²SCAN", "program": "dft", "energy_above_hull_meV_per_atom": 16, "magnetic_order": "none"}, "notes_on_the_results": {"notes": ["The holes are so heavy that they may hop rather than move in bands, which the calculation assumes.", "The bands have a gap of 6.44 eV, against a gap of 6.44 eV without spin–orbit coupling.", "Within 0.3 eV of their top, the valence bands have maxima at the zone-boundary point k = (0, 1, 0.5) (one valley), at the zone-boundary point k = (0.5, 0.5, 0) (3 valleys, 0.17 eV lower) and at the zone-boundary point k = (0, 1, 0.5) (one valley, 0.23 eV lower). Here k is in the reciprocal axes of the conventional cell. Valleys with a barrier of under 15 meV between them count as one.", "The highest power factor is sought among the dopings of 10¹⁷ to 10²¹ per cm³ that give the coefficient the carriers' own sign, and leave the Fermi level within 0.5 eV of the gap. At 600 and 900 K it is still rising at one of those limits.", "The remaining notes are on the crystal's structure and ground state.", "The crystal lies 16 meV per atom above another structure of this formula, a measured one (COD 9005017) in space group P3_221."]}, "run_times": {"this_property": ["r²SCAN+SOC single point with band energies, 2 runs (18 atoms, 28 k-points): 17 s (bands at 68 k-points) and 26 s (bands at 28 k-points) on 16 vCPUs.", "BoltzTraP2, band interpolation and Boltzmann transport (18 atoms, 10 bands, 56 irreducible k-points): 5 s on 4 vCPUs (AMD EPYC).", "BoltzTraP2, band interpolation and search for valleys (18 atoms, 10 bands, 56 irreducible k-points): 2 s on 4 vCPUs (AMD EPYC).", "Together these used 12 vCPU-minutes."]}}